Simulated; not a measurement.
{"formula": "Mn2O(BO3)", "space_group": "P2_1/c", "property": "refractive index and optical absorption", "method": {"name": "r²SCAN+U by independent particles, moved to HSE06's gap, without excitons, local fields, phonons or spin–orbit coupling", "program": "dft", "known_error": "We have no test on magnets, and in our tests on 54 other crystals with direct gaps over 1.2 eV, it missed the refractive index measured below the gap by 3% on average."}, "notes": ["In a magnet one shift for all transitions is crude, and those within an ion's own shell, which colour many such crystals, are missing.", "The onsets share the error of HSE06's gap. In our tests on 44 magnetic insulators of 3d metals, HSE06 missed the measured gap, mostly an edge of absorption, by 0.7 eV on average, and was usually too wide.", "Coordinates of k are in the reciprocal axes of the conventional cell.", "The remaining notes are on the crystal's structure and ground state.", "In our tests on oxides, the gap in r²SCAN with a U missed measured ones by 0.5 eV on average, and was about as often too wide as too narrow.", "r²SCAN+U can choose the wrong magnetic order, or give one to a crystal that really has none."], "structure": {"cell": {"a": 3.262, "b": 9.521, "c": 9.802, "beta": 108.49}, "sites": [["Mn", "4e", 0.104, 0.0976, 0.3256], ["Mn", "4e", 0.2796, 0.6161, 0.56], ["B", "4e", 0.4397, 0.1714, 0.6355], ["O", "4e", 0.1052, 0.5115, 0.3869], ["O", "4e", 0.3665, 0.2459, 0.5083], ["O", "4e", 0.3548, 0.0322, 0.6288], ["O", "4e", 0.4081, 0.739, 0.7324]], "relaxed_in": "r²SCAN+U (U = 1.7 eV on Mn)", "starting_structure": "a calculated one from the Materials Project"}, "values": {"refractive_index_at_long_wavelengths": 2.05, "electronic_permittivity": 4.19, "refractive_index_at_589_nm": 2.24, "refractive_index_at_589_nm_by_polarisation": {"along a": 1.98, "along b": 2.14, "perpendicular to the ab plane": 2.55}, "birefringence_at_long_wavelengths": 0.305, "birefringence_at_589_nm": 0.572, "abbe_number": null, "onset_of_direct_absorption_at_1_per_μm_eV": 2.51, "onset_above_band_gap_eV": 0.0, "onset_of_direct_absorption_at_10_per_μm_eV": 2.63, "direct_absorption_at_589_nm_per_μm": 0, "efficiency_of_an_ideal_solar_cell_0.5_μm_thick_by_direct_absorption_percent": 12.1}, "ground_state": {"method": "r²SCAN+U", "program": "dft", "energy_above_hull_meV_per_atom": 0, "magnetic_order": "antiferromagnetic"}, "notes_on_the_results": {"notes": ["Every transition is moved up by 1.19 eV, which makes the least direct gap 2.51 eV, as in HSE06. That is also its band gap.", "The transition across r²SCAN+U's least direct gap, at a point near k = (0, 0.5, 0.17), is weak: its Kane energy 2|p|²/m is 0.02 eV, as a mean over polarisations. No transition at that point up to 3.0 eV higher has a mean Kane energy of 1 eV.", "The polarisations' onsets lie close together: their spread, from where one reaches 1 per μm to where all do, is 0.08 eV.", "Up to 10 eV, the mean ε₂, smoothed, has 6 peaks, of which the lowest in energy and the most prominent are 4.5 at 2.8 eV, 2.5 at 5.1 eV, 2.5 at 5.7 eV and 3.1 at 8.0 eV.", "The mean index rises by 0.5523 from 656 to 486 nm, for an Abbe number of 2.2, which doesn't count, since the crystal absorbs at or near those wavelengths.", "Sunlight (AM1.5G) offers 6.0 mA/cm² above the band gap of 2.51 eV, of which a film 500 nm thick on a mirror, with no reflection at its front, absorbs 6.0. With only the radiative loss of a perfect absorber with that gap, a film's efficiency would be 12.1%."]}, "run_times": {"this_property": ["HSE06 single point with band energies (28 atoms, 45 k-points, bands at 4 k-points, spin-polarised): 11 min on 16 vCPUs (AMD EPYC).", "r²SCAN+U single point with independent-particle optics, 2 runs (28 atoms, 144 k-points, spin-polarised): 1.8 min (1 k-point for the optics, 75 empty bands) and 29 min (110 empty bands) on 16 vCPUs (AMD EPYC).", "Together these used 11 vCPU-hours."]}}